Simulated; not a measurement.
{"formula": "Na2MnNpTe4", "space_group": "P2/m", "property": "band gap", "method": {"name": "HSE06, without phonons or spin–orbit coupling", "program": "dft"}, "notes": ["HSE06 exaggerates a metal's splitting of the spins, and can make a half-metal of one that really has no such gap, or no moments.", "The calculation keeps the crystal's symmetry, so it could miss a gap that needs orbitals or charges to order, or atoms to pair.", "The remaining notes are on the crystal's structure and ground state.", "A partly filled 5f shell has several states in r²SCAN, and a calculation can end in one that is up to 0.1 eV per atom above the lowest, with another gap and another ranking of the magnetic orders. In our tests, r²SCAN's volumes for metals with moments on uranium, plutonium or americium ran from 6% too small to 15% too large.", "The ground state's moments on neptunium are the spins alone, without the orbital moments that spin–orbit coupling brings. The real moments on neptunium, and their order, may be quite different, and in many such metals they vanish.", "DFT can miss strong correlation in the 5f bands of neptunium, so the real states at the Fermi level may be quite different.", "r²SCAN+rVV10 can give a metal moments that are too large, or that the real one lacks, and can choose the wrong order."], "caution": "Some of these results are doubtful; see the notes after them.", "values": {"band_gap_eV": 0.0, "gap_of_one_spin_eV": 2.3}, "structure": {"cell": {"a": 7.586, "b": 4.271, "c": 7.822, "beta": 108.93}, "sites": [["Na", "1a", 0, 0, 0], ["Na", "1e", 0.5, 0.5, 0], ["Mn", "1f", 0, 0.5, 0.5], ["Np", "1g", 0.5, 0, 0.5], ["Te", "2m", 0.2166, 0, 0.7119], ["Te", "2n", 0.2486, 0.5, 0.2592]], "relaxed_in": "r²SCAN+rVV10", "starting_structure": "a calculated one from the Alexandria database"}, "ground_state": {"method": "r²SCAN+rVV10", "program": "dft", "energy_above_hull_meV_per_atom": 47, "band_gap_eV": 0.0, "band_gap_with_spin_orbit_eV": 0.0, "magnetic_order": "ferromagnetic"}, "notes_on_the_results": {"notes": ["It is a half-metal in HSE06: the minority spin has a gap of 2.30 eV, with the Fermi level about 0.3 eV above the gap's lower edge.", "HSE06's state is the lower of two that were found with the d or f orbitals filled differently, by 3 meV per atom.", "In r²SCAN+rVV10 it is a half-metal too.", "The remaining notes are on the crystal's structure and ground state.", "The gap depends on the magnetic order: on the k-points of the final runs in r²SCAN+rVV10, an order with opposed spins at +9.8 meV per Mn or Np atom has a gap of about 0.3 eV, where the given order has none."], "on_the_method": {"known_error": "In our tests HSE06 and r²SCAN disagreed on which magnets are half-metals, as on Co₂MnSi and Co₂FeSi, and we have no test of one spin's gap against measurement."}}, "run_times": {"this_property": ["HSE06 single point with band energies, 2 runs (8 atoms, 72 k-points, bands at 10 k-points, spin-polarised): 15 to 37 min each on 16 vCPUs (Intel Xeon).", "PBEsol+U single point, with its SCF unconverged (8 atoms, 12 k-points, spin-polarised): 40 s on 4 vCPUs (Intel Xeon).", "PBEsol+U single point, 3 runs (8 atoms, 12 k-points, spin-polarised): 9 s to 2.3 min each on 4 vCPUs (Intel Xeon), summing to 2.6 min.", "PBEsol+U search for the lowest filling of the orbitals (8 atoms, 12 k-points, spin-polarised, light settings): 72 s on 4 vCPUs (Intel Xeon).", "Together these used 14 vCPU-hours."]}}